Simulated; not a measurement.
{"formula": "In7Ga2Bi2", "space_group": "C2/m", "property": "relaxed structure and formation energy", "method": {"name": "r²SCAN", "program": "dft", "known_error": "On alloys and other crystals with few anions or none in our tests, it missed measured formation enthalpies by 0.05 eV per atom and volumes by 1.5% on average. Its competing phases and elements may have used any of our builds. Put on one zero, their energies agreed within 0.13 meV per atom in nine of ten, but about one magnetic run in fifty ended in another state."}, "notes": ["A learned potential took the relaxation's first steps, and DFT finished it. No distortion of lower symmetry was looked for, except any that an order of spins or orbitals brings, so the crystal may be unstable against one.", "The hull is built from a list of measured and predicted phases of these elements, in the same method. Most of those were relaxed by a learned potential and then loosely by DFT, which in a few left the potential's cell as it was.", "Without spin–orbit coupling, which lowers free atoms of Tl, Pb, Bi and Po, the cohesive energy is too high.", "The states at the Fermi level are averaged over about 0.1 eV.", "A label such as In1 counts that element's sites, in the structure's order.", "The formation energy is relative to tetragonal In, α-Ga and rhombohedral Bi.", "Our list of phases has no other structure of this formula, so none was compared."], "caution": "Some of these results are doubtful; see the notes after them.", "values": {"formation_energy_eV_per_atom": 0.082, "energy_above_hull_meV_per_atom": 122, "cohesive_energy_eV_per_atom": 2.38, "band_gap_eV": 0.0, "states_at_fermi_level_per_eV_per_atom": 0.42, "unenhanced_sommerfeld_coefficient_mJ_per_K2_per_mol_of_atoms": 0.99, "density_g_per_cm3": 7.78, "volume_Å3_per_atom": 26.42, "magnetic_order": "none", "formation_energy_with_spin_orbit_eV_per_atom": 0.083, "band_gap_with_spin_orbit_eV": 0.0, "states_at_fermi_level_with_spin_orbit_per_eV_per_atom": 0.43, "dimensions_of_bonding": 3, "is_polar": false, "nearest_neighbours_Å": {"In–Ga": 2.98, "Ga–Bi": 3.12, "In–In": 3.17}, "neighbours": {"In1": "10 In (2 at 3.17, 4 at 3.28 and 4 at 3.31 Å) and 2 Ga at 3.44 Å", "In2": "2 Ga at 2.98 and 3.42 Å, 5 In (1 at 3.17, 2 at 3.21 and 2 at 3.26 Å) and 4 Bi (2 at 3.50 and 2 at 3.66 Å)", "In3": "1 Ga at 3.08 Å, 9 In (7 at 3.21 to 3.31 and 2 at 3.73 Å) and 1 Bi at 3.36 Å", "Ga": "5 In at 2.98 to 3.44 Å and 4 Bi (2 at 3.12 and 2 at 3.17 Å)", "Bi": "4 Ga (2 at 3.12 and 2 at 3.17 Å), 6 In (2 at 3.36, 2 at 3.50 and 2 at 3.66 Å) and 2 Bi at 3.53 Å"}, "shortest_distances_of_other_pairs_Å": {"Ga–Ga": 3.96}, "lowest_mixture_of_other_formulas": [{"formula": "In", "space_group": "Cmce", "share_of_atoms": 0.455, "formation_energy_eV_per_atom": -0.019, "lies_below_the_elements_reference": true, "structure_is_by_analogy": true}, {"formula": "InBi", "space_group": "F-43m", "share_of_atoms": 0.364, "formation_energy_eV_per_atom": -0.087, "structure_is_from": "the Materials Project"}, {"formula": "Ga", "share_of_atoms": 0.182}], "energy_above_that_mixture_meV_per_atom": 122}, "structure": {"cell": {"a": 7.032, "b": 8.962, "c": 9.298, "beta": 97.28}, "sites": [["In", "2a", 0, 0, 0], ["In", "4i", 0.2339, 0, 0.7303], ["In", "8j", 0.1103, 0.3188, 0.8592], ["Ga", "4i", 0.1887, 0, 0.3594], ["Bi", "4h", 0, 0.2692, 0.5]], "relaxed_in": "r²SCAN", "before_relaxation": {"source": "a calculated one from the Alexandria database", "space_group": "C2/m", "cell": {"a": 6.811, "b": 9.537, "c": 9.331, "beta": 96.87}, "sites": [["In", "2a", 0, 0, 0], ["In", "4i", 0.2368, 0, 0.7142], ["In", "8j", 0.1085, 0.3142, 0.8576], ["Ga", "4i", 0.2007, 0, 0.3641], ["Bi", "4h", 0, 0.268, 0.5]]}}, "notes_on_the_results": {"notes": ["The values with spin–orbit coupling rest on a further run, with no atom moved. All the others leave it out. The coupling's change in the states at the Fermi level is only rough, above all near a band's edge, since its tetrahedra aren't corrected for the bands' curvature.", "In a separate calculation of its elastic constants at 0 K, a strain lowered the structure's energy, so it came out mechanically unstable. These values are for it undistorted.", "The InBi in the mixture lies 63 meV per atom below a measured form, which is in space group P4/nmm (COD 9008957).", "No moments survive from a start with parallel spins."]}, "run_times": {"relaxation_and_ground_state": ["The learned potential PET-MAD, first guess at the structure, which DFT may not use (11 atoms): 13 s on 4 vCPUs (AMD EPYC).", "r²SCAN single point, 2 runs (11 atoms): 16 s (120 k-points, light settings) and 19 s (32 k-points, spin-polarised) on 4 vCPUs (AMD EPYC).", "r²SCAN single point, 2 runs (11 atoms): 13 s (336 k-points) and 13 s (120 k-points, spin-polarised, light settings) on 16 vCPUs (AMD EPYC).", "r²SCAN relaxation, 3 runs (11 atoms): from 10 s (147 k-points, 2 steps) to 33 s (336 k-points, 8 steps) on 16 vCPUs (AMD EPYC), summing to 74 s.", "r²SCAN single point with band energies (11 atoms, 180 k-points, bands at 222 k-points): 22 s on 16 vCPUs (AMD EPYC).", "r²SCAN single point with density of states (11 atoms, 75 k-points, 600-point k-mesh for the density of states): 15 s on 16 vCPUs (AMD EPYC).", "r²SCAN+SOC single point with density of states (11 atoms, 75 k-points, 600-point k-mesh for the density of states): 40 s on 16 vCPUs (AMD EPYC).", "Together these used 50 vCPU-minutes."]}}